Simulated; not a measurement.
{"property": "capture of carriers at a defect's level", "host": "monoclinic HfO₂", "formula": "HfO2", "space_group": "P2_1/c", "defect": "S on a site of O next to Ta on a site of Hf", "symbol": "S_O–Ta_Hf", "level": "(+1/0)", "lies_on": "site 2 of O's 2 kinds (3 Hf at a mean 2.08 Å in the crystal)", "series": ["Capture at the levels of S_O–Ta_Hf in monoclinic HfO₂", "Capture at the (+1/0) level of S_O in monoclinic HfO₂, alone and with a neighbouring defect", "Capture at the (+1/0) level of Ta_Hf in monoclinic HfO₂, alone and with a neighbouring defect"], "method": "Every value is calculated by DFT, and not measured, in our plane-wave PAW DFT code. Each is under its method's name: the screened hybrid HSE06; DD-r²SCAN, which is r²SCAN with a share of 1/ε∞ = 0.22 of unscreened exact exchange; the middle-range hybrid HISS; or plain r²SCAN, whose gap is too narrow. The cell has 144 sites, on r²SCAN's lattice, with one mean-value k-point and smooth cutoffs centred on 510 eV (HSE06 and HISS) and 540 eV (DD-r²SCAN and r²SCAN). Each charge's start came from a search of many sites, shapes and spins in r²SCAN and HSE06, on an earlier build. HSE06 relaxed those starts. To find two states that a downhill path joins, one charge's structure is then given the other charge and relaxed. Each method relaxed both states at those spins, and followed each along the line through the minima, with closed shells kept unpolarised. Lower electronic states were searched for at both minima's structures, and not at the other points. The points take a looser SCF tolerance than the default, which moved a test's energy by under 0.2 meV. Where the carrier leaves its orbital on the defect, the difference of the two curves is extended as a straight line. Levels have Kumagai and Oba's correction (Phys. Rev. B 89, 195205), and count from that method's own band edges. The ions beyond the cell are added, as a second vibration that a point charge displaces, to the relaxation energies, Huang–Rhys factors, light, barriers and cross-sections. Cross-sections follow Alkauskas, Yan and Van de Walle (Phys. Rev. B 90, 075202), on each method's anharmonic curves. All take HSE06's electron–phonon coupling with the bands within 26 meV of the edge, uncorrected for the cell's charge, and a point charge's Sommerfeld factor at HSE06's harmonic mean mass. That analysis is by our own code. There is no spin–orbit coupling, dispersion term, vibrational entropy or narrowing of the gap by vibrations.", "lab_check": {"result": "This kind missed most of the marks that were set before it was compared with measurements. Only its levels passed. The figures are HSE06's, mostly for Si, Ge and GaN, and no gate oxide or silicon nitride was checked.", "levels": "Passed in HSE06 and DD-r²SCAN, and missed in the other two. 55 of 57 were found, and missed by 0.13 eV on average (10% of the gap), and by up to 0.67. DD-r²SCAN's missed by 0.13, HISS's by 0.18 and r²SCAN's by 0.28. Differences within a host missed by 0.14 eV, which is 90% of their mean size, though those over 0.2 eV had the right sign in 93% of pairs. The only three in oxides (Ga₂O₃ and ZnO) were all about 0.4 eV too shallow (34 to 71% of their depth). HSE06's gaps of GaN and AlN are 8% too narrow, and the other hybrids' 5 to 16% too wide. Oxides' gaps may be further off.", "relaxation_energies": "Missed. 20 were too large by 0.17 eV on average (53% of the measured mean), as an offset and not a factor, and the other hybrids' were larger still. In GaN about 0.07 eV of that comes from how the measured ones are defined. Changes within a host were good to 28%, and those over 0.1 eV had the right sign in 96% of pairs. Ten phonon energies were 37% too low, largely as they leave out the ions beyond the cell.", "light": "Missed. All 16 energies were too low, by 0.45 eV on average (17%; DD-r²SCAN's missed by 12% and HISS's by 11%) and by up to 1.3 in ZnO, though changes over 0.2 eV within a host all had the right sign. Ten widths in GaN were within 11% on average, but their order was unreliable.", "cross_sections": "Missed badly. 30 of 44 got a value. The 16 that release under three times their relaxation energy were off by a median factor of 10, and by up to 10⁵. The other 14 were off by a median factor of about 6,000, and by up to 10¹⁰ or more, nearly all too low, as were all 7 at attractive centres.", "barriers": "Missed. The cross-sections' own had a value for only 11, which missed by 0.02 eV on average, or as much as their size. Of the 16 classical barriers on the curves, 8 were under 0.1 eV, and the rest were 0.12 to 2.3 eV. So a high barrier or a small cross-section here doesn't show that the real capture is slow."}, "known_error": "A random sample, of 69 levels of 25 defects, was repeated in HSE06 in a cell about twice as large, at one k-point. In gaps over 2 eV the levels moved by 0.3% of the gap on average, the relaxation energies by 1.5% of their mean and the barriers by 5% of theirs. In narrower gaps those were 1.3%, 7% and 27%, the last mostly in a few cases. Cross-sections typically moved under twofold, but at worst by over 10⁵ (in Ge). By the later, fuller set of those repeats, about one in nine distances between the minima, and one in seven Huang–Rhys factors, moved by 10% or more. Searching 26 crossings in all coordinates changed their barriers by about 20% of their mean, and lowered 5 by over 0.1 eV. In a small cell, VASP's HSE06 repeated 172 sums of the two relaxation energies to 0.3% of their mean in the wider gaps, and to 0.5% in the narrower. In one more it ended in another electronic state, and was 55% higher. A barrier that rests on an extended curve is rough. Searching 61 defects again, with three times the random moves, found a lower state at 7 of their 183 stable charges (4%).", "definitions": "Q is the mass-weighted distance along the straight line from the higher charge's minimum (x = 0) to the lower's (x = 1). A charge's relaxation energy is its energy at the other's structure above its own minimum. Its phonon energy is from the cell's curvature along Q about that minimum, and its Huang–Rhys factor counts the phonons in its relaxation. A barrier on the curves is the least classical energy at which the two states meet, with the carrier at its band's edge. Tunnelling or a crossing off the line can make a real activation energy far lower, and a repulsive centre's field adds to it. Marcus's is (released − λ)²/4λ, for the mean relaxation energy λ, where the two are within twofold. A capture is inverted if it releases more than the final charge's relaxation energy. Light's energies are vertical ones, between the level and that band's edge. They're given where they lie in the gap and both charges keep the carrier on the defect, and don't show that it glows. A width is at half height, for a Gaussian. It takes one vibration along the line for all those in the cell, and so is narrower than they would give wherever soft and stiff ones both take part. A cross-section is for direct capture by many phonons alone, into one final structure, and is the coefficient over √(3kT/m), with the density-of-states mass. It leaves out capture through excited or hydrogen-like states, other vibrations, Auger capture and light, so a real one can be far larger. The carrier is taken to be in its band, though many oxides trap holes by themselves. A host's atom between the sites, with an empty site beside it, has sometimes just swung aside by about 1 Å, with its bonds whole. A small v is a vacancy.", "notes_with_values_in_HSE06_unless_they_name_another_method": ["In this host HSE06 traps a hole with no defect, about 0.11 eV from its band's edge. So a defect binds one only by as much as its level is deeper than that.", "Some of these results are doubtful; see the notes after them."], "band_gap_eV": {"HSE06": 5.72, "DD-r²SCAN": 6.58, "HISS": 6.58, "r²SCAN": 4.59}, "level_above_valence_band_eV": {"HSE06": 4.3, "DD-r²SCAN": 4.7, "HISS": 4.81, "r²SCAN": 3.59}, "distance_between_the_minima_u½Å": {"HSE06": 1.85, "DD-r²SCAN": 1.89, "HISS": 1.85, "r²SCAN": 1.79}, "longest_move_of_an_atom_Å": {"HSE06": 0.12, "DD-r²SCAN": 0.11, "HISS": 0.11, "r²SCAN": 0.12}, "part_of_each_relaxation_energy_from_ions_beyond_the_cell_eV": 0.28, "states": [{"charge": 1, "net_spin_μB": 0, "structure_in_HSE06": "One S lies 0.60 Å from a 3-fold site of O, with 1 Ta at 2.32 Å, 2 Hf at 2.39 to 2.52 Å and 9 O at 2.65 to 3.08 Å. One Ta lies on a 7-fold site of Hf, with 6 O at 2.00 to 2.14 Å and 1 S at 2.32 Å. Those two atoms are 2.32 Å apart. Only an atom's twelve nearest neighbours are counted, and others may be as near as the last.", "relaxation_energy_eV": {"HSE06": 0.84, "DD-r²SCAN": 0.87, "HISS": 0.9, "r²SCAN": 0.78}, "phonon_energy_meV": {"HSE06": 38, "DD-r²SCAN": 38, "HISS": 40, "r²SCAN": 37}, "Huang_Rhys_factor": {"HSE06": 18.0, "DD-r²SCAN": 19.0, "HISS": 19.0, "r²SCAN": 17.0}}, {"charge": 0, "net_spin_μB": 1, "structure_in_HSE06": "One S lies 0.69 Å from a 3-fold site of O, with 1 Ta at 2.32 Å, 3 Hf at 2.38 to 3.07 Å and 8 O at 2.66 to 3.03 Å. One Ta lies on a 7-fold site of Hf, with 6 O at 2.08 to 2.21 Å and 1 S at 2.32 Å. Those two atoms are 2.32 Å apart. Only an atom's twelve nearest neighbours are counted, and others may be as near as the last.", "relaxation_energy_eV": {"HSE06": 0.82, "DD-r²SCAN": 0.86, "HISS": 0.9, "r²SCAN": 0.72}, "phonon_energy_meV": {"HSE06": 36, "DD-r²SCAN": 36, "HISS": 38, "r²SCAN": 34}, "Huang_Rhys_factor": {"HSE06": 18.0, "DD-r²SCAN": 19.0, "HISS": 19.0, "r²SCAN": 16.0}}], "electron_capture": {"reaction": "S_O–Ta_Hf(+1) + e⁻ → S_O–Ta_Hf(0)", "centre": "attractive", "energy_released_eV": {"HSE06": 1.42, "DD-r²SCAN": 1.88, "HISS": 1.76, "r²SCAN": 0.99}, "barrier_rests_on_an_extended_curve_in": "DD-r²SCAN and r²SCAN", "barrier_on_the_curves_eV": {"r²SCAN": 0.03}, "Marcus's_barrier_eV": {"HSE06": 0.11, "DD-r²SCAN": 0.3, "HISS": 0.21, "r²SCAN": 0.02}, "emitted_light_eV": {"HSE06": 0.6, "DD-r²SCAN": 1.02, "HISS": 0.87, "r²SCAN": 0.27}, "its_width_at_0_K_eV": {"HSE06": 0.48, "DD-r²SCAN": 0.5, "HISS": 0.51}, "absorbed_light_that_frees_the_carrier_eV": {"HSE06": 2.26, "DD-r²SCAN": 2.75, "HISS": 2.66, "r²SCAN": 1.77}, "doubts_on_the_cross_section": "A value over 2.7e-14 cm² passes what s-wave scattering allows at 300 K, so it only shows that the capture is very fast.", "direct_multiphonon_cross_section_at_300_K_cm²": {"HSE06": 1.8e-14, "DD-r²SCAN": 2.8e-16, "HISS": 2.1e-15, "r²SCAN": 1.4e-13}, "its_range_among_the_hybrids_in_decades": 1.8, "in_HSE06": {"coupling_eV_per_u½Å": 0.05, "coupling_taken_at": "S_O–Ta_Hf(0)", "Sommerfeld_factor_at_300_K": 10.0, "coefficient_at_300_K_cm³_per_s": 1.7e-07, "cross_section_cm²": {"150 K": 2.2e-14, "450 K": 2e-14}, "its_activation_energy_near_300_K_eV": 0.0}}, "hole_capture": {"reaction": "S_O–Ta_Hf(0) + h⁺ → S_O–Ta_Hf(+1)", "centre": "neutral", "energy_released_eV": {"HSE06": 4.3, "DD-r²SCAN": 4.7, "HISS": 4.81, "r²SCAN": 3.59}, "barrier_on_the_curves_eV": {"HSE06": "over 2.5", "DD-r²SCAN": "over 2.5", "HISS": "over 2.5", "r²SCAN": "over 2.5"}, "Marcus's_barrier_eV": {"HSE06": "over 2.5", "DD-r²SCAN": "over 2.5", "HISS": "over 2.5", "r²SCAN": "over 2.5"}, "emitted_light_eV": {"HSE06": 3.46, "DD-r²SCAN": 3.83, "HISS": 3.91, "r²SCAN": 2.81}, "its_width_at_0_K_eV": {"HSE06": 0.49, "DD-r²SCAN": 0.5, "HISS": 0.51, "r²SCAN": 0.48}, "absorbed_light_that_frees_the_carrier_eV": {"HSE06": 5.12, "DD-r²SCAN": 5.56, "HISS": 5.71, "r²SCAN": 4.31}, "doubts_on_the_cross_section": "In HSE06 the capture releases over three times its relaxation energy, where one vibration gives far too little, and other routes usually take over.", "direct_multiphonon_cross_section_at_300_K_cm²": {"HSE06": "under 1e-24", "DD-r²SCAN": "under 1e-24", "HISS": "under 1e-24", "r²SCAN": "under 1e-24"}, "in_HSE06": {"coupling_eV_per_u½Å": 0.02, "coupling_taken_at": "S_O–Ta_Hf(+1)", "Sommerfeld_factor_at_300_K": 1.0}}, "agreement_between_methods": {"the_level_lies": {"in the gap's upper half": "HSE06, DD-r²SCAN, HISS and r²SCAN"}, "the_lower_barrier_on_the_curves_is": {"the electron's": "HSE06, DD-r²SCAN, HISS and r²SCAN"}, "the_electron's_capture_is": {"inverted": "HSE06, DD-r²SCAN, HISS and r²SCAN"}, "the_hole's_capture_is": {"inverted": "HSE06, DD-r²SCAN, HISS and r²SCAN"}, "range_of_λ_among_the_hybrids_as_percent_of_its_mean": 8}, "atoms_in_HSE06": {"orbital_that_takes_the_carrier": "By Löwdin's projections at x = 0.5 and one k-point, which can make like atoms differ, it has 68% on Ta1 (mostly d), and 1% on the half of the atoms that is furthest from the defect.", "bonds_and_near_distances_that_change_most_Å_from_+1_to_0": ["O1–Ta1 2.003 → 2.109", "O3–Ta1 2.044 → 2.142", "Hf3–S1 3.154 → 3.066", "O2–Hf5 2.153 → 2.066", "Hf4–O1 2.285 → 2.199", "Hf6–O3 2.430 → 2.347"], "columns": "atom | place at x = 0, in Å from the defect's middle | move to x = 1, in Å | moments at x = 0 and 1, in μB | Bader charges likewise", "nearest_atoms": ["S1 | -1.07 -0.45 0.08 | -0.04 0.04 0.06 | 0.00 0.04 | -1.10 -1.13", "Ta1 | 1.07 0.45 -0.08 | -0.03 0.00 -0.04 | 0.00 0.67 | 2.98 2.58", "O1 | 2.46 1.48 -1.09 | 0.08 0.02 -0.08 | 0.00 0.04 | -1.36 -1.40", "O2 | -0.10 1.99 0.48 | -0.05 0.07 0.03 | 0.00 0.03 | -1.32 -1.34", "O3 | 1.51 -1.04 1.24 | 0.01 -0.05 0.04 | 0.00 0.02 | -1.36 -1.39", "O4 | 2.03 1.37 1.48 | 0.00 -0.01 0.02 | 0.00 0.02 | -1.37 -1.39", "O5 | 0.18 0.93 -1.95 | 0.01 0.00 -0.01 | 0.00 0.00 | -1.34 -1.35", "O6 | 1.87 -1.13 -1.28 | 0.04 -0.06 -0.03 | 0.00 0.02 | -1.39 -1.40", "Hf1 | -2.23 -2.51 0.41 | 0.01 0.01 -0.01 | 0.00 0.01 | 2.68 2.67", "Hf2 | -1.64 -0.07 -2.34 | 0.01 0.00 0.02 | 0.00 0.01 | 2.71 2.71", "O7 | -3.18 -1.28 -1.34 | 0.00 0.00 0.00 | 0.00 0.00 | -1.40 -1.41", "O8 | -1.49 -1.87 2.42 | 0.00 -0.01 0.01 | 0.00 0.00 | -1.36 -1.36", "Hf3 | -2.48 -0.16 2.89 | 0.01 0.00 -0.01 | 0.00 0.01 | 2.77 2.76", "Hf4 | 3.52 -0.12 -2.33 | -0.01 0.01 0.01 | 0.00 0.02 | 2.77 2.77", "Hf5 | -2.04 2.91 0.28 | 0.01 0.00 0.02 | 0.00 0.02 | 2.78 2.77", "Hf6 | 0.34 -2.74 2.52 | 0.02 0.02 -0.01 | 0.00 0.00 | 2.77 2.77"]}, "curves_in_HSE06": {"columns": "x | Q in u½Å | the cell's energy in eV above its own minimum, of S_O–Ta_Hf(+1) | of S_O–Ta_Hf(0). Brackets mark a point that the curve leaves out, as one charge's electrons are changing their state there or before it, and a dash one that wasn't obtained.", "points": ["-1.97 | -3.64 | 2.619 | –", "-1.48 | -2.73 | 1.416 | –", "-0.99 | -1.83 | 0.614 | (1.910)", "-0.49 | -0.91 | 0.148 | 1.175", "0.00 | 0.00 | 0.000 | 0.531", "0.25 | 0.46 | 0.036 | 0.298", "0.50 | 0.92 | 0.142 | 0.132", "0.75 | 1.39 | 0.316 | 0.033", "1.00 | 1.85 | 0.554 | 0.000", "1.51 | 2.80 | 1.240 | 0.138", "2.07 | 3.83 | 2.272 | 0.598", "2.65 | 4.89 | 3.631 | 1.399", "3.25 | 6.00 | 5.380 | 2.602"]}, "host_crystal": {"primitive_cell_Å": ["5.1136 0.0000 -0.0068", "0.0000 5.1816 0.0000", "-0.8647 0.0000 5.2237"], "supercell_matrix": [[-1, 2, -1], [1, 2, 1], [2, -1, -1]], "nearest_image_Å": 12.4, "means_over_directions_in_r²SCAN": {"optical_permittivity": 4.55, "static_permittivity": 17.6, "mean_longitudinal_optical_phonon_meV": 83}, "masses_of_one_band_and_valley_in_HSE06": {"electron": {"density_of_states": 1.6, "harmonic_mean": 1.3}, "hole": {"density_of_states": 3.1, "harmonic_mean": 2.7}}}, "notes_on_the_results": {"notes_with_values_in_HSE06_unless_they_name_another_method": ["This S_O–Ta_Hf(+1) lies 0.03 eV above the lowest that was found at that charge. The level between the two charges' lowest states is at 4.33 eV from the valence band's edge."]}, "run_times": ["HSE06 relaxation and search for lower electronic states in our DFT code, 3 runs (144 atoms): 31 to 59 s each on one H100.", "HSE06 in our DFT code: both charges' relaxations, the points of both curves, and the searches for lower electronic states (144 atoms): 313 s on one H100.", "HSE06 relaxation of the perfect supercell, and band edges in the primitive cell, in our DFT code (144 atoms): 19 s on one H200.", "HSE06 electron–phonon couplings with the band edges in our DFT code (144 atoms): 194 s on one H100.", "DD-r²SCAN in our DFT code: both charges' relaxations, the points of both curves, and the searches for lower electronic states (144 atoms): 388 s on one H100.", "DD-r²SCAN relaxation of the perfect supercell, and band edges in the primitive cell, in our DFT code (144 atoms): 17 s on one H200.", "HISS in our DFT code: both charges' relaxations, the points of both curves, and the searches for lower electronic states (144 atoms): 454 s on one H100.", "HISS relaxation of the perfect supercell, and band edges in the primitive cell, in our DFT code (144 atoms): 49 s on one H200.", "r²SCAN in our DFT code: both charges' relaxations, the points of both curves, and the searches for lower electronic states (144 atoms): 1,325 s on 32 vCPUs (AMD EPYC 9755).", "r²SCAN relaxation of the perfect supercell, and band edges in the primitive cell, in our DFT code (144 atoms): 20 s on 32 vCPUs (AMD EPYC)."]}